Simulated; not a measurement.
{"formula": "Ba2VSi2O8", "space_group": "P4bm", "property": "electronic permittivity and Born charges", "method": {"name": "HSE06 perturbation theory, with the ions held, on the structure from r²SCAN+U (U = 1 eV on V), in its magnetic order", "program": "dft", "known_error": "In our tests of HSE06 on 15 magnetic insulators, beside four in which it gave no value or didn't finish, the electronic permittivity was typically 6% from the measured one, and no crystal's mean error was much over 10%, except in two compounds of Eu, whose values were 20 and 51% too high."}, "notes": ["The indices and the reflectance, at normal incidence, hold well below the gap and above the vibrations, and the polarisability is by Clausius and Mossotti's relation. A single permittivity is a mean over directions, and the single index and the reflectance follow from the mean electronic permittivity. The principal indices are listed lowest first, and the birefringence is their spread.", "Tensors have x along a and y in the plane of a and b, and a Born tensor is that of the atom at its site's listed position, with a row for each direction of the field. An element's sites are numbered in the structure's order.", "The structure's stability wasn't tested in HSE06.", "The remaining notes are on the crystal's structure and ground state.", "r²SCAN+U can choose the wrong magnetic order, or give one to a crystal that really has none.", "A U can give moments to a compound with one d electron that really has none, as it does the metal SrVO₃, and VO₂, whose ions really pair."], "caution": "The crystal's structure or ground state is in some doubt; see the notes after the results.", "values": {"electronic_permittivity": 3.03, "refractive_index": 1.74, "principal_refractive_indices": [1.73, 1.745, 1.745], "birefringence": 0.014, "reflectance_below_the_gap": 0.073, "electronic_polarisability_Å3_per_formula_unit": 18.2, "electronic_permittivity_tensor": [[3.04, 0, 0], [0, 3.04, 0], [0, 0, 2.99]], "born_charges_e": [{"site": "Ba", "mean": 2.72, "tensor": [[2.71, 0.21, 0.04], [0.21, 2.71, 0.04], [0.02, 0.02, 2.75]]}, {"site": "V", "mean": 3.45, "tensor": [[3.7, 0.08, 0], [-0.08, 3.7, 0], [0, 0, 2.95]]}, {"site": "Si", "mean": 3.2, "tensor": [[3.34, -0.14, 0.11], [-0.14, 3.34, 0.11], [0.01, 0.01, 2.94]]}, {"site": "O1", "mean": -1.44, "tensor": [[-0.94, -0.01, 0], [0.01, -0.94, 0], [0, 0, -2.45]]}, {"site": "O2", "mean": -2.05, "tensor": [[-2.27, -0.76, 0], [-0.76, -2.27, 0], [0, 0, -1.62]]}, {"site": "O3", "mean": -1.87, "tensor": [[-1.72, -0.11, 0.02], [-0.11, -1.72, 0.02], [0, 0, -2.19]]}, {"site": "O4", "mean": -2.02, "tensor": [[-1.66, -0.61, 0.08], [-0.56, -2.92, -0.05], [0.08, 0.07, -1.47]]}]}, "structure": {"cell": {"a": 8.506, "c": 5.229}, "sites": [["Ba", "4c", 0.1717, 0.6717, 0], ["V", "2a", 0, 0, 0.461], ["Si", "4c", 0.3704, 0.8704, 0.4778], ["O", "2a", 0, 0, 0.7722], ["O", "2b", 0.5, 0, 0.3656], ["O", "4c", 0.3714, 0.8714, 0.7826], ["O", "8d", 0.0775, 0.2055, 0.3456]], "relaxed_in": "r²SCAN+U (U = 1 eV on V)", "starting_structure": "a measured one from the Crystallography Open Database"}, "ground_state": {"method": "r²SCAN+U", "program": "dft", "energy_above_hull_meV_per_atom": 0, "magnetic_order": "antiferromagnetic", "kind_of_order_is_decided_in_this_method": false}, "notes_on_the_results": {"notes": ["The remaining notes are on the crystal's structure and ground state.", "The magnetic order is undecided, since the lowest states are too close to rank with confidence.", "The gap depends on the order: in r²SCAN+U and on the same k-points, another state, with a net moment of 1.0 μB per formula unit, has a gap that is 0.10 eV narrower."]}, "run_times": {"this_property": ["HSE06 single point (26 atoms, 12 k-points, spin-polarised): 2.3 min on 16 vCPUs (AMD EPYC).", "HSE06 DFPT permittivity and Born charges with their ground state (26 atoms, 12 k-points, spin-polarised): 12 min on 32 vCPUs (AMD EPYC).", "Together these used 6.9 vCPU-hours."]}}